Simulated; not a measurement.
{"formula": "C8N4S3", "space_group": "P2_1/c", "property": "spin–orbit splittings at the band edges", "method": {"name": "r²SCAN with spin–orbit coupling", "program": "dft", "known_error": "In our tests on 11 semiconductors with no atom heavier than tellurium, r²SCAN's split-off energies were typically 5% under the measured ones (in Carrier and Wei, arXiv:cond-mat/0403409), while its gaps are usually too narrow, and its spin splittings have had only one test against measurement (Sakano et al., arXiv:1205.3005)."}, "notes": ["The bands, and so the gap, were made self-consistent with spin–orbit coupling, with no atom moved.", "The crystal has an inversion, which with time reversal keeps every level twofold, so no band's spins are split.", "Coordinates of k are in the reciprocal axes of the conventional cell."], "caution": "The crystal's structure or ground state is in some doubt; see the notes after the results.", "structure": {"cell": {"a": 11.836, "b": 6.652, "c": 14.068, "beta": 123.62}, "sites": [["C", "4e", 0.0236, 0.0495, 0.3918], ["C", "4e", 0.0991, 0.614, 0.8933], ["C", "4e", 0.2018, 0.6107, 0.8742], ["C", "4e", 0.246, 0.6907, 0.3769], ["C", "4e", 0.2907, 0.1478, 0.1766], ["C", "4e", 0.3087, 0.0085, 0.2598], ["C", "4e", 0.3531, 0.6813, 0.7623], ["C", "4e", 0.3859, 0.7379, 0.6836], ["N", "4e", 0.0417, 0.6835, 0.1126], ["N", "4e", 0.1852, 0.5465, 0.3958], ["N", "4e", 0.2767, 0.2348, 0.61], ["N", "4e", 0.4189, 0.716, 0.123], ["S", "4e", 0.0728, 0.8594, 0.9162], ["S", "4e", 0.2707, 0.1045, 0.3554], ["S", "4e", 0.378, 0.63, 0.3593]], "relaxed_in": "r²SCAN+rVV10", "starting_structure": "a measured one from the Crystallography Open Database"}, "values": {"r²SCAN_gap_without_the_coupling_eV": 1.65, "r²SCAN_gap_with_the_coupling_eV": 1.65, "valence_top_at": "zone-boundary point k = (0.5, 0, 0)", "conduction_bottom_at": "zone-boundary point k = (0.5, 0, 0)", "valence_spin_splitting_meV": 0, "valence_spin_splitting_coefficient_α_eV_Å": 0, "conduction_spin_splitting_meV": 0, "conduction_spin_splitting_coefficient_α_eV_Å": 0}, "ground_state": {"method": "r²SCAN+rVV10", "program": "dft", "energy_above_hull_meV_per_atom": 485, "magnetic_order": "none"}, "notes_on_the_results": {"notes": ["Without the coupling, neither edge is a threefold level that lies clear of the other bands, so no split-off energy is given.", "The remaining notes are on the crystal's structure and ground state.", "In our tests on crystals of molecules, so narrow a gap in r²SCAN+rVV10 was typically 25 to 40% narrower than HSE06's, which may itself be too narrow."]}, "run_times": {"this_property": ["r²SCAN single point, 2 runs (60 atoms): 12 s (12 k-points) and 18 s (50 k-points) on 16 vCPUs (Intel Xeon).", "r²SCAN single point with band energies, 2 runs (60 atoms, 12 k-points): 15 s (bands at 5 k-points) and 43 s (bands at 55 k-points) on 16 vCPUs (Intel Xeon).", "r²SCAN+SOC single point with band energies (60 atoms, 12 k-points, with a search for the band edges over many further k-points): 63 s on 16 vCPUs (Intel Xeon).", "Together these used 40 vCPU-minutes."]}}